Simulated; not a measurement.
{"formula": "K3ScU2O9", "space_group": "P-3m1", "property": "electric field gradients and quadrupole couplings", "method": {"name": "r²SCAN", "program": "dft", "known_error": "In our tests on 74 crystals, 83 quadrupole couplings of various elements lay typically 10% from the measured ones, and within 25% four times in five, though small ones can be far off."}, "notes": ["The gradients are for atoms at rest. Vzz is the tensor's principal value of largest size. A coupling is the size of eQVzz/h, for the isotope's tabulated quadrupole moment Q (Stone, IAEA, INDC(NDS)-0833, 2021). A site's number counts its element's sites in the structure's order. The gradients are calculated with harder PAW data than usual, which can change the gradients at elements other than U by about a tenth.", "Spin–orbit coupling is left out, which can move the gradients at and beside U. In our tests it moved some heavy elements' by next to nothing, and Bi's in Bi₂Se₃ by over half.", "The remaining notes are on the crystal's structure and ground state.", "Where empty 5f levels set the gap, that in r²SCAN can be far narrower than a hybrid functional's, and we haven't tested it against measurement.", "With spin–orbit coupling a gap in r²SCAN is usually too narrow, so it needn't be nearer the real one than the gap without."], "structure": {"cell": {"a": 5.933, "c": 7.28}, "sites": [["K", "1a", 0, 0, 0], ["K", "2d", "1/3", "2/3", 0.3393], ["Sc", "1b", 0, 0, 0.5], ["U", "2d", "1/3", "2/3", 0.8234], ["O", "3e", 0.5, 0, 0], ["O", "6i", 0.169, 0.831, 0.6685]], "relaxed_in": "r²SCAN", "starting_structure": "a calculated one from the Alexandria database"}, "values": {"sites": {"K1": {"Vzz_1e21_V_per_m2": -0.55, "asymmetry": 0.0, "isotope": "39K", "quadrupole_coupling_size_MHz": 0.805, "highest_NQR_line_MHz": 0.402}, "K2": {"Vzz_1e21_V_per_m2": 0.33, "asymmetry": 0.0, "isotope": "39K", "quadrupole_coupling_size_MHz": 0.483, "highest_NQR_line_MHz": 0.242}, "Sc": {"Vzz_1e21_V_per_m2": 0.131, "asymmetry": 0.0, "isotope": "45Sc", "quadrupole_coupling_size_MHz": 0.699, "highest_NQR_line_MHz": 0.15}, "U": {"Vzz_1e21_V_per_m2": 2.11, "asymmetry": 0.0, "Vzz_axis": "along c"}, "O1": {"Vzz_1e21_V_per_m2": 3.24, "asymmetry": 0.05, "isotope": "17O", "quadrupole_coupling_size_MHz": 2.01, "highest_NQR_line_MHz": 0.602}, "O2": {"Vzz_1e21_V_per_m2": 1.31, "asymmetry": 0.08, "isotope": "17O", "quadrupole_coupling_size_MHz": 0.812, "highest_NQR_line_MHz": 0.243}}}, "ground_state": {"method": "r²SCAN", "program": "dft", "energy_above_hull_meV_per_atom": 6, "magnetic_order": "none"}, "run_times": {"this_property": ["r²SCAN single point with electric field gradients (15 atoms, 240 k-points, 800 eV cutoff): 42 s on 4 vCPUs (Intel Xeon)."]}}